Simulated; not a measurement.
{"series": "Guests in WSi₂, on the W site", "what_changes": "the guest", "about": "These values are gathered from the members' own records, and the series may have further members that aren't given here. A pair of members is compared in the methods that have both. The methods disagree on it if two put it in opposite orders, each by more than any stated margin, and it's otherwise too close to tell if one is within that margin. Signs are counted likewise. A percentage is null where the mean size is within the margin. Agreement between methods doesn't show that they're right.", "quantities": [{"quantity": "the solution energy from the guest's element, with the replaced atom going to its own pure element, in eV", "methods_and_checks": ["Calculated in the DFT code at 0 K, at r²SCAN's structures, which began from a learned potential's search. The other methods are single points. These solution energies haven't been checked against measurements."], "agreement": {"margin": 0.05, "PBEsol against r²SCAN": {"on_each_pair's_order": {"agree": 646, "disagree": 6, "too_close_to_tell": 14}, "mean_difference": -0.278, "mean_absolute_difference_as_percent_of_the_mean_size": 9.9}, "RPBE against r²SCAN": {"on_each_pair's_order": {"agree": 650, "disagree": 6, "too_close_to_tell": 10}, "mean_difference": -0.336, "mean_absolute_difference_as_percent_of_the_mean_size": 11.5}, "optB86b-vdW against r²SCAN": {"on_each_pair's_order": {"agree": 647, "disagree": 7, "too_close_to_tell": 12}, "mean_difference": -0.381, "mean_absolute_difference_as_percent_of_the_mean_size": 13.2}}}, {"quantity": "the migration barrier of the guest and a vacancy as a pair, along the easiest direction, in eV"}, {"quantity": "the activation energy at a fixed concentration of vacancies, in eV"}, {"quantity": "the binding energy of the lowest pair of the guest and a vacancy, positive where they attract, in eV"}]}